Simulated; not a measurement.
{"formula": "Y2OTe2", "space_group": "Ibam", "property": "band gap", "method": {"name": "HSE06, without phonons or spin–orbit coupling, but for the values that name the coupling", "program": "dft", "known_error": "In our tests on 27 semiconductors to which it gave under 1 eV, HSE06 missed the measured gap by 0.2 eV on average."}, "notes": ["The change that spin–orbit coupling makes to the gap is from HSE06 made self-consistent with it.", "In our tests on 16 gaps under 4 eV, HSE06 with the coupling was 0.2 eV narrower than measured on average, and it can be 1 eV narrower in an ionic crystal.", "Coordinates of k are in the reciprocal axes of the conventional cell."], "values": {"band_gap_eV": 0.53, "gap_type": "indirect", "valence_top_at": "Γ", "conduction_bottom_at": "zone-boundary point k = (0, 1, 0)", "least_direct_gap_eV": 1.52, "least_direct_gap_at": "zone-boundary point k = (0, 1, 0)", "band_gap_with_spin_orbit_eV": 0.36, "least_direct_gap_with_spin_orbit_eV": 1.44}, "structure": {"cell": {"a": 7.088, "b": 11.799, "c": 5.929}, "sites": [["Y", "8j", 0.1898, 0.0936, 0], ["O", "4a", 0, 0, 0.25], ["Te", "8j", 0.146, 0.354, 0]], "relaxed_in": "r²SCAN+rVV10", "starting_structure": "a calculated one from the Alexandria database"}, "ground_state": {"method": "r²SCAN+rVV10", "program": "dft", "energy_above_hull_meV_per_atom": 102, "band_gap_eV": 0.19, "band_gap_with_spin_orbit_eV": 0.0, "magnetic_order": "none"}, "run_times": {"this_property": ["HSE06 single point with band energies (10 atoms, 75 k-points, bands at 1 k-point): 17 s on 16 vCPUs (AMD EPYC).", "HSE06 single point (10 atoms, 16 k-points): 10 s on 16 vCPUs (AMD EPYC).", "HSE06+SOC single point (10 atoms, 16 k-points): 44 s on 16 vCPUs (AMD EPYC).", "Together these used 19 vCPU-minutes."]}}